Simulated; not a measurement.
{"formula": "KPO3", "space_group": "P2_1/c", "property": "electric field gradients and quadrupole couplings", "method": {"name": "r²SCAN", "program": "dft", "known_error": "In our tests on 74 crystals, 83 quadrupole couplings of various elements lay typically 10% from the measured ones, and within 25% four times in five, though small ones can be far off."}, "notes": ["The gradients are for atoms at rest. Vzz is the tensor's principal value of largest size. A coupling is the size of eQVzz/h, for the isotope's tabulated quadrupole moment Q (Stone, IAEA, INDC(NDS)-0833, 2021). A site's number counts its element's sites in the structure's order.", "The remaining notes are on the crystal's structure and ground state.", "The gap in r²SCAN is typically 20 to 30% too narrow, by our tests."], "caution": "Some of these results are doubtful; see the notes after them.", "values": {"sites": {"K1": {"Vzz_1e21_V_per_m2": 2.83, "asymmetry": 0.42, "Vzz_axis": "at 81° to its shortest bond (to O)", "isotope": "39K", "quadrupole_coupling_size_MHz": 4.12, "highest_NQR_line_MHz": 2.12}, "K2": {"Vzz_1e21_V_per_m2": 2.36, "asymmetry": 0.71, "Vzz_axis": "at 79° to its shortest bond (to O)", "isotope": "39K", "quadrupole_coupling_size_MHz": 3.44, "highest_NQR_line_MHz": 1.86}, "K3": {"Vzz_1e21_V_per_m2": -0.86, "asymmetry": 0.89, "Vzz_axis": "at 59° to its shortest bond (to O)", "isotope": "39K", "quadrupole_coupling_size_MHz": 1.26, "highest_NQR_line_MHz": 0.706}, "P1": {"Vzz_1e21_V_per_m2": -8.35, "asymmetry": 0.68}, "P2": {"Vzz_1e21_V_per_m2": -8.62, "asymmetry": 0.69}, "P3": {"Vzz_1e21_V_per_m2": -7.98, "asymmetry": 0.72}, "O1": {"Vzz_1e21_V_per_m2": 7.53, "asymmetry": 0.18, "isotope": "17O", "quadrupole_coupling_size_MHz": 4.66, "highest_NQR_line_MHz": 1.39}, "O2": {"Vzz_1e21_V_per_m2": 7.73, "asymmetry": 0.23, "isotope": "17O", "quadrupole_coupling_size_MHz": 4.79, "highest_NQR_line_MHz": 1.42}, "O3": {"Vzz_1e21_V_per_m2": 12.6, "asymmetry": 0.57, "isotope": "17O", "quadrupole_coupling_size_MHz": 7.79, "highest_NQR_line_MHz": 2.21}, "O4": {"Vzz_1e21_V_per_m2": 7.62, "asymmetry": 0.28, "isotope": "17O", "quadrupole_coupling_size_MHz": 4.71, "highest_NQR_line_MHz": 1.39}, "O5": {"Vzz_1e21_V_per_m2": 7.74, "asymmetry": 0.13, "isotope": "17O", "quadrupole_coupling_size_MHz": 4.79, "highest_NQR_line_MHz": 1.43}, "O6": {"Vzz_1e21_V_per_m2": 7.95, "asymmetry": 0.1, "isotope": "17O", "quadrupole_coupling_size_MHz": 4.92, "highest_NQR_line_MHz": 1.47}, "O7": {"Vzz_1e21_V_per_m2": 7.64, "asymmetry": 0.16, "isotope": "17O", "quadrupole_coupling_size_MHz": 4.73, "highest_NQR_line_MHz": 1.41}, "O8": {"Vzz_1e21_V_per_m2": 12.0, "asymmetry": 0.66, "isotope": "17O", "quadrupole_coupling_size_MHz": 7.45, "highest_NQR_line_MHz": 2.08}, "O9": {"Vzz_1e21_V_per_m2": 12.5, "asymmetry": 0.61, "isotope": "17O", "quadrupole_coupling_size_MHz": 7.75, "highest_NQR_line_MHz": 2.19}}}, "structure": {"cell": {"a": 7.371, "b": 11.976, "c": 11.913, "beta": 114.96}, "sites": [["K", "4e", 0.0746, 0.1425, 0.4198], ["K", "4e", 0.2282, 0.082, 0.8784], ["K", "4e", 0.3056, 0.744, 0.9002], ["P", "4e", 0.2495, 0.171, 0.1769], ["P", "4e", 0.2825, 0.5715, 0.6541], ["P", "4e", 0.3914, 0.5549, 0.1638], ["O", "4e", 0.1037, 0.2379, 0.2045], ["O", "4e", 0.1526, 0.6617, 0.6644], ["O", "4e", 0.1614, 0.045, 0.1437], ["O", "4e", 0.2727, 0.5484, 0.0278], ["O", "4e", 0.2846, 0.5737, 0.2439], ["O", "4e", 0.3175, 0.2096, 0.0824], ["O", "4e", 0.36, 0.5768, 0.5576], ["O", "4e", 0.439, 0.1505, 0.3094], ["O", "4e", 0.4678, 0.5553, 0.79]], "relaxed_in": "r²SCAN", "starting_structure": "a measured one from the Crystallography Open Database"}, "ground_state": {"method": "r²SCAN", "program": "dft", "energy_above_hull_meV_per_atom": 0, "magnetic_order": "none"}, "notes_on_the_results": {"notes": ["Where the asymmetry is near 1, Vzz's sign and axis say little."]}, "run_times": {"this_property": ["r²SCAN single point with electric field gradients (60 atoms, 40 k-points): 35 s on 16 vCPUs (Intel Xeon)."]}}